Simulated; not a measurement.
{"formula": "Ag2NiV2Te6", "space_group": "P-1", "property": "band gap", "method": {"name": "HSE06, without phonons or spin–orbit coupling", "program": "dft", "known_error": "In our tests HSE06 left no gap in two magnets that are measured to have one of about 1 eV or more."}, "notes": ["The calculation keeps the crystal's symmetry, so it could miss a gap that needs orbitals or charges to order, or atoms to pair.", "The remaining notes are on the crystal's structure and ground state.", "A non-collinear magnetic order, of which none was calculated, may be lower.", "r²SCAN+rVV10 can give a metal moments that are too large, or that the real one lacks, and can choose the wrong order."], "caution": "The crystal's structure or ground state is in some doubt; see the notes after the results.", "values": {"band_gap_eV": 0.0}, "structure": {"cell": {"a": 6.497, "b": 6.551, "c": 7.682, "alpha": 88.9, "beta": 88.39, "gamma": 62.74}, "sites": [["Ag", "2i", 0.2245, 0.0405, 0.4786], ["Ni", "1a", 0, 0, 0], ["V", "2i", 0.3439, 0.3572, 0.9974], ["Te", "2i", 0.0053, 0.3134, 0.1979], ["Te", "2i", 0.2981, 0.6928, 0.2148], ["Te", "2i", 0.334, 0.0037, 0.8139]], "relaxed_in": "r²SCAN+rVV10", "starting_structure": "a calculated one from the Alexandria database"}, "ground_state": {"method": "r²SCAN+rVV10", "program": "dft", "energy_above_hull_meV_per_atom": 125, "band_gap_eV": 0.0, "band_gap_with_spin_orbit_eV": 0.0, "magnetic_order": "antiferromagnetic", "kind_of_order_is_decided_in_this_method": false}, "notes_on_the_results": {"notes": ["The remaining notes are on the crystal's structure and ground state.", "The crystal's relaxation began in space group C2/m with 11 atoms in the primitive cell, and didn't keep that symmetry.", "The magnetic order is undecided, since the lowest states are too close to rank with confidence.", "Spin–orbit coupling takes the ground state's density of states at the Fermi level from 0.21 to 0.25 per eV per atom."]}, "run_times": {"this_property": ["HSE06 single point with band energies, 2 runs (22 atoms, 24 k-points, bands at 9 k-points, spin-polarised): 2.0 to 3.0 min each on 32 vCPUs (Intel Xeon).", "PBEsol+U single point, 6 runs (22 atoms, 8 k-points, spin-polarised): 27 to 52 s each on 4 vCPUs (Intel Xeon), summing to 4.2 min.", "PBEsol+U search for the lowest filling of the orbitals (22 atoms, 8 k-points, spin-polarised, light settings): 2.1 min on 4 vCPUs (Intel Xeon).", "Together these used 3.1 vCPU-hours."]}}